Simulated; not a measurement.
{"property": "migration barrier of a dopant or an impurity", "host": "BeO", "host_structure": "wurtzite", "guest": "N", "defect": "interstitial N", "charge": -3, "unpaired_electrons": 0, "choice_of_charge": "A rough first look in r²SCAN tried the charges +3, +1, −1 and −3. This one was taken as the lowest of those over part of the gap. It needn't be the stable one at a given Fermi level.", "definition": "The highest point of the lowest path that was found on which the guest can travel without end in at least one direction, counted from the defect's lowest form (a form is a relaxed local minimum), at a fixed charge and spin. As for diffusion in equilibrium, the path needn't pass through that form, though a guest that starts there has to get out of it first. The guest may take a host atom's site while that atom stays beside it (within 3.3 Å for the lowest form, unless the path has a lower one, and about 4.6 Å on the way, or 0.3 Å more in the larger cell). It leaves out the energy to form the defect, and any trapping at others.", "method": "Plane-wave PAW DFT in our DFT code, on the host's r²SCAN lattice, with the supercell fixed and all atoms free. Forms were relaxed from many starts and joined by climbing-image elastic bands, in r²SCAN at 420 eV, in 144 sites with one mean-value k-point. The search then went on from its low forms and hops in 432 sites with the Γ point. In all it took 218 relaxations and 195 bands in r²SCAN. r²SCAN's barrier is from single points on the deciding structures, at 520 eV with one mean-value k-point. HSE06's adds to each of those the change from r²SCAN to HSE06 in the 144-site cell, where both relaxed the forms and the bands. HSE06 had no search of its own. The barrier has no spin polarisation. Single points at 420 eV, with the searches' k-points, then tested the lowest form and the highest saddle against r²SCAN's triplet and, if that lay under 2.5 eV above, against a start with opposite spins. Warnings about magnetism can come from those. A charged cell has a uniform background, and no correction, which would nearly cancel in a barrier. There is no zero-point, thermal, spin–orbit or added dispersion term.", "known_errors": "Against measured barriers of interstitials, r²SCAN missed 13 in covalent semiconductors, mostly silicon, by 0.11 eV on average (at worst 0.75 too low); 5 of H, Li and He in TiO₂, SnO₂ and In₂O₃ by 0.42 eV on average (at worst 1.15 too low); and 10 loosely measured ones, most in nitrides, by 0.43 eV on average (at worst 1.15 too low). HSE06 did about as well. None was of a halogen or in HfO₂, ZrO₂ or Al₂O₃, and a measured barrier can include trapping or be along a harder direction. The search can miss a lower form or path. A second one, with other random starts and twice the effort, moved 3 of 97 barriers by over 0.1 eV. VASP, on the same structures, came within 0.02 eV of 18 r²SCAN barriers of closed-shell defects in hosts with a gap, on average, and 0.11 at worst.", "migration_barrier_eV": {"r2SCAN": 2.94, "HSE06": 2.91}, "r2SCAN_barrier_is_for_travel": "in all three dimensions", "directions": {"about": "These are r²SCAN's as relaxed, and those by extent count from form A. Directions and planes are in the conventional cell, and stand for their equivalents, which together may span more dimensions than one path does. All but the lowest had a lighter search, and so are upper bounds.", "r2SCAN_barriers_by_extent_of_travel_eV": {"in all three dimensions": 2.94}}, "path": {"about": "Structures and energies here are r²SCAN's as relaxed, before the final single points, and energies count from form A. A letter stands for all of a form's copies by symmetry, and a hop may be taken either way. Up to five of the lowest forms are listed, with those on the path. Other atoms than those named may lie well off their sites.", "forms": {"A": {"r2SCAN_energy_eV": 0.0, "is": "N on a site of O, with a displaced O atom 3.1 Å from it. Nearest to the guest are 5 Be at 1.64 to 1.82 Å."}, "B": {"r2SCAN_energy_eV": 0.23, "is": "N on a site of O, with a displaced O atom 2.9 Å from it. Nearest to the guest are 5 Be at 1.64 to 1.85 Å."}, "C": {"r2SCAN_energy_eV": 0.34, "is": "N on a site of O, with a displaced O atom 2.9 Å from it. Nearest to the guest are 4 Be at 1.58 to 1.61 Å."}, "D": {"r2SCAN_energy_eV": 0.51, "is": "N on a site of O, with a displaced O atom 3.2 Å from it. Nearest to the guest are 4 Be at 1.60 to 1.62 Å."}, "E": {"r2SCAN_energy_eV": 0.53, "is": "N on a site of O, with a displaced O atom 3.7 Å from it. Nearest to the guest are 4 Be at 1.59 to 1.60 Å."}, "F": {"r2SCAN_energy_eV": 0.59, "is": "N on a site of O, with a displaced O atom 3.8 Å from it. Nearest to the guest are 4 Be at 1.58 to 1.60 Å."}, "G": {"r2SCAN_energy_eV": 0.76, "is": "N on a site of O, with a displaced O atom 3.7 Å from it. Nearest to the guest are 4 Be at 1.59 to 1.60 Å."}, "H": {"r2SCAN_energy_eV": 0.81, "is": "N on a site of O, with a displaced O atom 2.6 Å from it. Nearest to the guest are 4 Be at 1.58 to 1.61 Å."}, "I": {"r2SCAN_energy_eV": 1.0, "is": "N on a site of O, with a displaced O atom 2.4 Å from it. Nearest to the guest are 5 Be at 1.60 to 1.78 Å."}, "J": {"r2SCAN_energy_eV": 1.08, "is": "N on a site of O, with a displaced O atom 2.4 Å from it. Nearest to the guest are 4 Be at 1.56 to 1.64 Å."}, "K": {"r2SCAN_energy_eV": 1.09, "is": "N on a site of O, with a displaced O atom 2.3 Å from it. Nearest to the guest are 4 Be at 1.56 to 1.63 Å."}, "L": {"r2SCAN_energy_eV": 1.15, "is": "N on a site of O, with a displaced O atom 2.4 Å from it. Nearest to the guest are 4 Be at 1.56 to 1.63 Å."}, "M": {"r2SCAN_energy_eV": 2.35, "is": "N between the sites. Nearest to the guest are 5 Be at 1.52 to 1.64 Å."}, "N": {"r2SCAN_energy_eV": 2.41, "is": "N between the sites, with a displaced O atom 2.2 Å from it. Nearest to the guest are 5 Be at 1.55 to 1.73 Å."}}, "hops": [{"hop": 1, "between": ["A", "K"], "largest_moves": "O by 1.3 Å", "r2SCAN_energies_along_it_eV": [0.0, 0.25, 0.62, 0.92, 1.11, 1.09]}, {"hop": 2, "between": ["K", "L"], "largest_moves": "Be by 0.7 Å, Be by 0.6 Å and O by 0.6 Å", "r2SCAN_energies_along_it_eV": [1.09, 1.29, 1.24, 1.21, 1.15]}, {"hop": 3, "between": ["H", "L"], "largest_moves": "O by 0.8 Å, O by 0.8 Å and Be by 0.7 Å", "r2SCAN_energies_along_it_eV": [0.81, 0.98, 1.14, 1.2, 1.24, 1.15]}, {"hop": 4, "between": ["H", "F"], "largest_moves": "O by 1.6 Å and O by 1.2 Å", "r2SCAN_energies_along_it_eV": [0.81, 0.97, 1.06, 1.24, 0.94, 0.71, 0.59]}, {"hop": 5, "between": ["F", "G"], "largest_moves": "Be by 0.5 Å", "r2SCAN_energies_along_it_eV": [0.59, 0.61, 0.7, 0.77, 0.76]}, {"hop": 6, "between": ["E", "G"], "largest_moves": "Be by 0.5 Å", "r2SCAN_energies_along_it_eV": [0.53, 0.58, 0.66, 0.77, 0.76]}, {"hop": 7, "between": ["C", "E"], "largest_moves": "O by 1.1 Å and O by 1.1 Å", "r2SCAN_energies_along_it_eV": [0.34, 0.55, 0.88, 0.82, 0.59, 0.53]}, {"hop": 8, "between": ["J", "C"], "largest_moves": "O by 1.0 Å and O by 1.0 Å", "r2SCAN_energies_along_it_eV": [1.08, 1.13, 1.0, 0.62, 0.34]}, {"hop": 9, "between": ["I", "J"], "largest_moves": "Be by 0.7 Å", "r2SCAN_energies_along_it_eV": [1.0, 1.09, 1.17, 1.13, 1.08]}, {"hop": 10, "between": ["I", "N"], "largest_moves": "O by 1.2 Å and N by 0.8 Å", "r2SCAN_energies_along_it_eV": [1.0, 1.25, 2.34, 2.62, 2.55, 2.41]}, {"hop": 11, "between": ["M", "N"], "largest_moves": "N by 1.0 Å, O by 1.0 Å and Be by 0.8 Å", "r2SCAN_energies_along_it_eV": [2.35, 2.56, 2.94, 2.83, 2.69, 2.56, 2.41], "is_the_highest": true}, {"hop": 12, "between": ["A", "B"], "largest_moves": "O by 0.8 Å", "r2SCAN_energies_along_it_eV": [0.0, 0.31, 0.3, 0.25, 0.23]}, {"hop": 13, "between": ["B", "A"], "largest_moves": "O by 0.8 Å", "r2SCAN_energies_along_it_eV": [0.23, 0.3, 0.31, 0.2, 0.0]}], "a_sequence_of_hops_that_repeats": [1, 2, 3, 4, 5, 6, 7, 8, 9, 10, 11, 11, 10, 9, 8, 7, 6, 5, 4, 3, 2, 1, 12, 13], "at_the_highest_saddle": "Nearest to the guest are 4 Be at 1.45 to 1.60 Å."}, "r2SCAN_as_relaxed_by_sites_in_the_supercell_eV": {"144": 2.83, "432": 2.94, "144, for the larger cell's form and saddle": 2.87}, "structures": {"about": "The cells are the host's r²SCAN ones. The atoms are those within 4.5 Å of the guest, in Å from it, as r²SCAN relaxed them. The saddle needn't lie beside the lowest form.", "space_group": "P6_3mc (186)", "conventional_cell_ang": [[2.69, 0.0, 0.0], [-1.345, 2.33, 0.0], [0.0, 0.0, 4.37]], "supercell_ang": [[0.0, 13.979, 0.0], [-12.106, 6.99, 0.0], [0.0, 0.0, 17.479]], "lowest_form": ["N 0.00 0.00 0.00", "Be 1.39 -0.80 0.33", "Be 0.04 1.64 0.27", "Be -1.40 -0.87 0.25", "Be 0.02 0.00 -1.68", "Be 0.11 0.16 1.81", "O 1.44 -0.79 2.01", "O 0.18 1.82 1.84", "O -1.34 2.38 -0.21", "O -2.74 0.03 -0.26", "O 1.40 -2.37 -0.18", "O 2.76 0.00 -0.17", "O -1.85 -1.25 1.64", "O 1.44 2.38 -0.23", "O -1.31 -2.47 -0.30", "O 0.04 1.56 -2.34", "O -1.32 -0.79 -2.36", "O 1.38 -0.78 -2.33", "O -0.93 0.23 2.92", "Be -2.65 1.55 0.35", "Be 0.03 -3.12 0.34", "Be 2.72 1.56 0.36", "Be -1.32 2.34 -1.82", "Be -2.67 0.00 -1.84", "Be 1.38 -2.34 -1.81", "Be 2.72 -0.01 -1.80", "Be 1.39 2.34 -1.83", "Be -1.31 -2.37 -1.87", "Be -1.20 1.79 2.69", "Be -2.51 -0.07 2.48", "O -2.70 1.54 1.96", "Be 1.35 -2.31 2.56", "O 0.02 -3.13 1.99", "Be 2.72 0.00 2.57", "Be -1.42 -2.45 2.46", "O 2.76 1.56 2.02", "Be 1.42 2.40 2.54", "O -2.67 1.56 -2.38", "O 2.74 1.55 -2.36", "O 0.06 -3.13 -2.38", "Be -4.00 -0.78 0.41", "Be -2.66 -3.12 0.39", "Be -1.31 3.89 0.42", "Be 2.72 -3.12 0.38", "Be 1.40 3.90 0.37", "Be 4.07 -0.78 0.38", "Be 0.04 1.54 -3.98", "Be -1.30 -0.78 -3.99", "Be 1.37 -0.78 -3.97", "Be -1.19 -0.60 4.23"], "highest_saddle": ["N 0.00 0.00 0.00", "Be -0.67 -1.00 -0.80", "Be 0.83 -0.11 1.31", "Be -1.18 1.03 -0.27", "Be 0.95 1.19 -0.49", "O 1.74 0.16 -1.43", "O -0.34 -1.01 1.99", "O -1.98 -0.17 -1.19", "O 1.09 1.56 1.37", "Be -1.63 -0.12 1.82", "O -0.30 2.26 -1.03", "O -1.66 1.45 1.30", "Be 2.47 -0.83 -0.51", "O -0.39 -2.53 -1.03", "O 2.38 -0.88 1.17", "Be -0.28 2.21 1.80", "Be 1.14 -0.07 -2.76", "Be -0.33 -2.53 1.91", "Be -1.76 -0.09 -2.72", "Be -3.13 -0.90 -0.45", "O -0.32 -0.89 -3.15", "Be 1.00 -3.17 -0.43", "O -3.02 -0.90 1.22", "Be -0.34 2.22 -2.63", "O 2.36 -2.43 -1.00", "O 2.48 2.34 -0.95", "O 1.01 -3.22 1.23", "Be -0.33 -2.47 -2.67", "Be -1.71 -3.26 -0.42", "Be -0.29 -0.89 3.59", "O 0.99 1.50 -3.27", "Be 2.39 2.24 1.80", "Be -0.32 3.73 -0.43", "Be 2.34 -2.39 1.75", "O 1.07 -0.08 3.67", "O -1.68 -3.25 1.24", "O -1.70 1.46 -3.20", "O -1.77 -0.06 3.53", "O -0.32 3.79 1.24", "O -3.13 2.27 -1.00", "Be 3.72 1.46 -0.42", "O 3.92 -0.11 -0.93", "O -3.06 -2.48 -0.97", "Be 3.68 -0.11 1.75", "Be 2.35 2.19 -2.55", "Be -2.99 2.21 1.74", "O -0.33 2.23 3.47", "O 3.74 1.45 1.25", "O 2.43 -0.98 -3.31", "Be -3.00 -2.43 1.77", "Be 2.37 -2.44 -2.65", "Be 1.03 1.43 3.97", "O -0.33 -2.64 3.56", "Be 3.66 -0.11 -2.56", "Be 2.38 3.79 -0.40"]}, "warnings_in_any_run_including_those_set_aside": {"cutoff_below_recommended": "The cutoff of 420 eV is below the recommended 500 eV.", "neb_end_point": "The last end point is at least 0.157 eV higher than another geometry on the same side of the energy maximum, so the barrier from this end point is underestimated.", "barrier_in_doubt": "The path is highest at an end point, so it has no barrier, to the accuracy of force_tolerance.", "lost_moment": "An atom or the cell lost its initial magnetic moment."}, "run_times": ["a first look at one charge, with several r²SCAN relaxations side by side, in our DFT code (145 atoms): 279 s on 16 vCPUs (AMD EPYC).", "a stretch of the search, which is many r²SCAN relaxations and elastic bands, in our DFT code, 7 runs (145 to 433 atoms): 234 to 7,708 s each on 16 vCPUs (AMD EPYC).", "r²SCAN single point, in our DFT code, 2 runs (145 atoms): 16 to 21 s each on 16 vCPUs (AMD EPYC).", "r²SCAN single point, at the higher cutoff and on the finer mesh, in our DFT code, 4 runs (433 atoms): 76 to 86 s each on 16 vCPUs (AMD EPYC).", "relaxations in r²SCAN and then in HSE06, in our DFT code (145 atoms): 66 s on 16 vCPUs (AMD EPYC).", "elastic bands in r²SCAN and then in HSE06, with their ends' relaxations, in our DFT code, 3 runs (145 atoms): 357 to 538 s each on 16 vCPUs (AMD EPYC, Intel Xeon).", "HSE06 single point, in our DFT code (145 atoms): 56 s on 16 vCPUs (AMD EPYC).", "r²SCAN single points that test a closed shell against spin-polarised states, in our DFT code, 3 runs (145 to 433 atoms): 42 to 210 s each on 16 vCPUs (AMD EPYC)."]}